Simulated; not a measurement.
{"formula": "LiLa2HO3", "space_group": "Immm", "property": "effective masses", "method": {"name": "r²SCAN without spin–orbit coupling or phonons, as the bare bands' conductivity masses, averaged over each edge's carriers at 300 K", "program": "The DFT code and BoltzTraP2 26.3.1", "known_error": "In our tests against HSE06 with spin–orbit coupling, r²SCAN's mean masses were 8% off for the electrons of 12 semiconductors and 13% off for the holes of nine, which were mostly too light."}, "notes": ["A carrier's mass is the harmonic mean over directions.", "The distance to the next band is the least at one k-point, among the states within 0.1 eV of the edge.", "Values are capped at 50 mₑ. A heavier mass is only rough, and the interpolation's noise can make it far too light.", "Coordinates of k are in the reciprocal axes of the conventional cell.", "The remaining notes are on the crystal's structure and ground state.", "The gap in r²SCAN is typically 20 to 30% too narrow, by our tests."], "values": {"electron_mass_mₑ": 0.76, "electron_masses_by_direction_mₑ": {"along a": 0.54, "along b": 0.63, "along c": 1.9}, "electron_density_of_states_mass_mₑ": 1.2, "effective_density_of_conduction_states_at_300_K_per_cm3": 3.4e+19, "conduction_bottom_at": "near k = (0, 0, 0.51)", "distance_to_the_next_conduction_band_eV": 1.01, "hole_mass_mₑ": 1.0, "hole_masses_by_direction_mₑ": {"along a": 0.62, "along b": 0.79, "along c": "over 50"}, "hole_density_of_states_mass_mₑ": 2.6, "effective_density_of_valence_states_at_300_K_per_cm3": 1.1e+20, "valence_top_at": "zone-boundary point k = (0, 0.5, 0.5)", "distance_to_the_next_valence_band_eV": 1.12}, "structure": {"cell": {"a": 3.569, "b": 3.77, "c": 12.906}, "sites": [["Li", "2a", 0, 0, 0], ["La", "4i", 0, 0, 0.3636], ["O", "2d", 0.5, 0, 0.5], ["O", "4i", 0, 0, 0.1768], ["H", "2b", 0, 0.5, 0.5]], "relaxed_in": "r²SCAN", "starting_structure": "a calculated one from the Materials Project"}, "ground_state": {"method": "r²SCAN", "program": "dft", "energy_above_hull_meV_per_atom": 0, "magnetic_order": "none"}, "notes_on_the_results": {"notes": ["Holes, whose edge lies at the zone-boundary point k = (0, 0.5, 0.5): 0.62 mₑ along a, 0.79 along b and 100 along c, with a harmonic mean of 1.03. Their density-of-states mass, with all bands and valleys, is 2.64 mₑ. At the edge's own wavevector, the next band lies 1.21 eV lower. Among the states within 0.1 eV of the edge, that vertical distance falls to about 1.12 eV."]}, "run_times": {"this_property": ["r²SCAN single point with band energies, 6 runs (7 atoms, 100 k-points): from 5 s (bands at 1 k-point) to 11 s (bands at 251 k-points) on 4 vCPUs, summing to 51 s.", "BoltzTraP2, band interpolation and Boltzmann transport (7 atoms, 2 bands, 518 irreducible k-points): 5 s on 4 vCPUs (AMD EPYC).", "Together these used 3.7 vCPU-minutes."]}}